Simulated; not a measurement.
{"formula": "Y2MgZn4", "space_group": "C2/m", "property": "surface energy and work function", "of": {"face": "(0 1 0)", "termination": "Y2MgZn4, with Y2MgZn4 at 2.23 Å beneath it as cut"}, "method": {"name": "r²SCAN on a slab", "program": "dft", "known_error": "In our r²SCAN tests, work functions were 0.2 eV too low on average and up to 0.7 (37 faces of 16 crystals), and five elements' mean surface energies within 21% of measurement; compounds' are untested."}, "notes": ["The surface stress is rough: in our test on one face of a metal, it went from 0.8 to 1.9 N/m with the mesh and the thickness.", "The cut breaks 19.2 Y–Zn (3.00 to 3.34 Å), 6.4 Mg–Zn (2.95 Å), 6.4 Y–Mg (3.33 Å) and 6.4 Zn–Zn (2.62 Å) bonds per nm², for the two new faces together.", "The slab is bare and stoichiometric. A learned potential (PET-OMat) chose its cut and starting positions, from which r²SCAN relaxed it. A reconstruction may have been missed, and no other thickness was tried."], "structure": {"cell": {"a": 10.209, "b": 4.464, "c": 6.404, "beta": 107.26}, "sites": [["Y", "4i", 0.35, 0, 0.241], ["Mg", "2a", 0, 0, 0], ["Zn", "4i", 0.1011, 0, 0.4313], ["Zn", "4i", 0.3449, 0, 0.7396]], "relaxed_in": "r²SCAN", "starting_structure": "a calculated one from the Alexandria database", "slab": {"atoms": 35, "thickness_A": 11.2, "surface_cell": {"a": 6.4, "b": 10.21, "gamma": 72.7}}}, "values": {"surface_energy_J_per_m2": 1.27, "work_function_eV": 3.85, "tensile_surface_stress_averaged_over_directions_N_per_m": 1.3, "outer_atoms_move_out_from_slab_middle_A": {"Y": 0.02, "Mg": 0.06, "Zn": 0.0}}, "ground_state": {"method": "r²SCAN", "program": "dft", "energy_above_hull_meV_per_atom": 35, "magnetic_order": "none"}, "run_times": {"this_property": ["The learned potential PET-OMat, first guess at the structure, which DFT may not use (7 atoms): 7 s on 4 vCPUs (AMD EPYC).", "The learned potential PET-OMat, screening and relaxations of candidate slabs, 3 runs (at most 112 atoms): from 21 s (1 face) to 2.0 min (15 faces) on 16 vCPUs, summing to 2.8 min.", "r²SCAN relaxation in a fixed cell, 5 runs (cell with vacuum): from 36 s (21 atoms, 81 k-points, 4 steps) to 1.9 min (42 atoms, 30 k-points, 5 steps) on 16 vCPUs (Intel Xeon), summing to 6.0 min.", "r²SCAN single point, 10 runs: from 13 s (7 atoms, 1,620 k-points) to 1.9 min (42 atoms, 63 k-points, cell with vacuum) on 16 vCPUs, summing to 8.7 min.", "Together these used 4.7 vCPU-hours.", "These runs were for 5 cuts of its faces together."]}}